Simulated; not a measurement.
{"material": "amorphous Al₅₇Si₃₃Y₁₀ oxide", "nominal_atomic_percent": {"Al": 21.39, "O": 62.48, "Si": 12.38, "Y": 3.75}, "how_its_cells_were_made": "The learned potential PET-MAD-S 1.6 cooled 6 melts of about 100 atoms (starting temperature 3800 to 4200 K) at 84 to 92 K/ps, with its pressure corrected to DFT's, to 45% of their starting temperature, and then to 300 K in a few ps. VASP, in r²SCAN+rVV10 without spin, then relaxed each glass's atoms and volume at 0 K. Springs kept the hot anions from pairing. So fast a quench leaves more disorder than a real glass has, and the composition may really crystallise or unmix.", "cell": "Number 5 of 6. One cell's values scatter about the glass's.", "atoms_in_the_cell": {"Al": 22, "O": 65, "Si": 13, "Y": 4}, "structure": {"method": "A learned potential's quench, last relaxed in r²SCAN+rVV10 by our DFT code.", "cubic_cell_side_angstrom": 10.964, "positions_angstrom": {"Al": [[3.67, 4.06, 4.54], [5.55, 4.53, 7.59], [8.88, 3.61, 8.91], [8.78, 10.16, 2.04], [1.84, 7.08, 0.55], [2.58, 9.86, 1.62], [10.77, 6.91, 4.98], [4.07, 6.38, 5.7], [3.92, 8.78, 9.86], [6.19, 10.26, 8.36], [3.12, 1.67, 3.16], [10.54, 3.11, 2.59], [2.18, 4.33, 1.52], [9.97, 1.06, 6.87], [2.58, 7.11, 3.18], [8.39, 7.52, 3.84], [0.15, 8.86, 2.6], [1.96, 9.55, 7.51], [1.05, 2.28, 5.35], [9.89, 8.7, 7.42], [8.65, 0.35, 9.17], [3.07, 0.27, 9.55]], "O": [[9.36, 6.1, 4.25], [7.41, 9.81, 9.64], [2.02, 9.63, 5.77], [7.71, 7.42, 10.92], [7.14, 0.81, 8.2], [5.94, 1.0, 6.01], [4.64, 10.45, 9.06], [9.4, 8.69, 2.96], [7.29, 6.97, 2.53], [10.24, 4.04, 10.01], [0.58, 8.49, 8.0], [9.54, 10.47, 7.78], [8.87, 3.37, 3.03], [2.58, 6.23, 6.62], [10.79, 1.7, 1.73], [0.35, 4.33, 1.49], [10.4, 10.15, 1.32], [8.86, 7.46, 8.18], [3.43, 5.86, 4.14], [2.76, 3.42, 2.88], [3.22, 2.02, 9.5], [5.37, 8.58, 10.89], [9.09, 0.63, 10.83], [3.1, 0.51, 1.96], [0.1, 3.19, 4.23], [8.82, 4.84, 7.54], [6.8, 2.37, 3.96], [1.95, 0.2, 8.18], [5.36, 0.04, 3.62], [2.29, 3.68, 5.67], [6.65, 3.24, 7.22], [8.4, 0.66, 2.85], [1.4, 4.58, 8.12], [2.16, 1.13, 4.57], [6.51, 9.15, 7.1], [0.52, 6.28, 10.67], [2.56, 4.02, 10.83], [9.48, 1.94, 8.56], [1.33, 8.51, 1.34], [3.19, 8.5, 8.22], [3.06, 7.26, 10.36], [2.41, 6.03, 1.8], [4.8, 4.79, 5.94], [7.26, 9.6, 1.35], [9.99, 8.26, 5.73], [1.15, 10.11, 3.31], [0.26, 5.44, 5.87], [7.14, 2.45, 1.31], [0.78, 0.89, 10.45], [0.91, 7.45, 3.71], [6.64, 5.07, 0.9], [8.54, 1.85, 6.1], [9.2, 5.65, 0.99], [0.01, 0.46, 5.46], [5.01, 7.78, 5.4], [7.19, 8.71, 4.49], [3.52, 8.55, 2.64], [6.49, 5.88, 8.21], [7.48, 3.54, 9.89], [0.2, 2.48, 6.86], [2.93, 9.97, 10.81], [4.36, 2.38, 4.31], [5.06, 3.18, 0.06], [7.44, 6.79, 6.08], [4.27, 4.3, 8.73]], "Si": [[6.62, 3.57, 0.26], [10.58, 0.64, 0.54], [7.09, 1.77, 6.86], [5.65, 1.35, 4.46], [6.52, 8.15, 5.88], [10.5, 5.1, 0.24], [3.84, 3.43, 10.0], [1.62, 4.88, 6.57], [1.3, 10.66, 4.81], [7.83, 2.14, 2.73], [7.93, 6.28, 7.61], [7.69, 6.28, 1.11], [6.95, 8.85, 10.88]], "Y": [[9.34, 4.1, 5.3], [5.63, 9.03, 2.88], [1.8, 6.8, 8.67], [0.96, 2.46, 8.99]]}}, "density": {"method": "The volume that VASP's r²SCAN+rVV10 gave after the learned potential's quench.", "known_error": "It was 4% from the measured density (root mean square) in 45 oxide glasses and dense films.", "g_per_cm3": 2.97}, "thermal_conductivity": {"method": "Calculated by the harmonic theory of Allen and Feldman, in r²SCAN+rVV10 without spin, by our plane-wave PAW DFT code. That relaxed the cell's atoms again at its volume, to 0.003 eV/Å, and found its force constants by perturbation theory, at 500 eV and Γ. They were interpolated to 4×4×4 wavevectors, with the long-ranged forces of the Born charges. A mode's diffusivity sums its couplings to the others by the heat flux, and we gave that sum's delta function a Gaussian's standard deviation of 1.4 meV, which is four spacings of the lower half of the modes. The modes have Bose–Einstein statistics, and the structure is frozen at every temperature. Anharmonicity, the long free paths of sound waves, any electrons' heat and a film's interfaces are left out.", "known_error": "It usually reads low, and it failed its check on films. For about 55 bulk oxide glasses at room temperature, it gave a median 0.8 of the measured value, and 0.65 to 1.1 for eight in ten. About a quarter of those were measured as diffusivities, which we multiplied by our own heat capacities. For 19 oxide and nitride films the median was 0.8 too, but that range was 0.5 to 1.6, and it predicted the changes between one laboratory's films no better than assuming none. In–Zn and In–Ga–Zn oxides read 0.45 to 0.75, and no oxide of Hf or Zr could be checked. Other temperatures are nearly unchecked, and the cold values can be much lower still, as Si₃N₄'s was at 100 K.", "cautions": ["Some of these results are doubtful; see the notes after them."], "at_300_k_w_per_m_k": 1.09, "along_x_y_and_z_at_300_k_w_per_m_k": [1.07, 1.11, 1.08], "by_temperature_w_per_m_k": {"100 K": 0.505, "150 K": 0.727, "200 K": 0.887, "250 K": 1.0, "300 K": 1.09, "400 K": 1.2, "500 K": 1.26, "600 K": 1.31}, "notes_on_the_results": {"cautions": ["In this cell, some interpolated modes away from Γ are imaginary, and are left out."]}}, "dielectric_response": {"method": "Perturbation theory in r²SCAN+rVV10 by our DFT code, on a shifted 2×2×2 mesh, with the ions' part from the harmonic modes at Γ. One soft mode can dominate that part in a cell.", "known_error": "These weren't themselves checked against measurements. In 356 oxide cells both constants were a median 2% above those of a method in VASP, whose static constant erred by about 25% against measured oxides. That one was 1.6 to 1.8 times too high for five of nine films with much La or Zr, and only 0.4 to 0.6 of the four highest measured constants, those of Nb₂O₅, SrTa₂O₆, LaLuO₃ and a bismuth borate.", "electronic_dielectric_constant": 2.62, "static_dielectric_constant": 8.5, "mean_born_charges_e": {"Al": 2.72, "O": -1.78, "Si": 3.18, "Y": 3.56}}, "run_times": ["r²SCAN+rVV10 relaxation, perturbation theory with a field and Allen–Feldman sums in our DFT code (104 atoms): 433 s on 16 vCPUs (AMD EPYC)."]}